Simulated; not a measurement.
{"formula": "URu2Si2", "space_group": "I4/mmm", "property": "relaxed structure and ground state", "method": {"name": "r²SCAN+D4", "program": "dft", "in_general": "The crystal is relaxed with density functional theory in a plane-wave PAW code, using r²SCAN+D4, with spin. That is r²SCAN, a meta-GGA functional, with the D4 correction for dispersion forces. DFT starts from a learned potential's guess (PET-MAD or PET-OMat) where that lies near the starting structure, and from the starting structure too where the guess goes far. A few collinear magnetic orders are tried wherever a moment survives, and the relaxation keeps the starting symmetry unless such an order lowers it. All this is at 0 K, for perfectly ordered crystals, without zero-point energy, spin–orbit coupling or a Hubbard U. D4 adds an attraction between pairs of atoms, whose strength goes by their elements, their numbers of neighbours and their estimated charges, and a term for triples. For many elements the pairs' strength can change abruptly with the number of neighbours, which put steps of up to 40 meV per atom in the energies of their measured crystals as we scaled the cells. Such steps turned up with Be, Na, Mg, K, Ca, Cr, Mn, Fe, Co, Ni, Rb, Sr, Tc, Ru, Pd, In, Sn, Cs, Ba, Eu, Re, Os, Tl and Pb, though seldom with some of them. Smaller ones, of up to about 7 meV per atom, also turned up with some of the other elements, most often Mo and W.", "caveats": ["The moments on uranium are the spins alone, without the orbital moment, which opposes the spin and is usually as large or larger. The real moments on uranium, and their order, may be quite different, and in many such metals they vanish.", "Spin–orbit coupling, which is left out, splits the 5f bands of uranium, and DFT can miss strong correlation in them, so the real states at the Fermi level may be quite different.", "In our tests, r²SCAN's volumes for metals with moments on uranium ran from 4% too small to 7% too large."]}, "notes": ["A partly filled 5f shell has several states in r²SCAN, and a calculation can end in one that is up to 0.1 eV per atom above the lowest, with another gap and another ranking of the magnetic orders. In our tests, r²SCAN's volumes for metals with moments on uranium ran from 4% too small to 7% too large.", "The moments on uranium are the spins alone, without the orbital moment, which opposes the spin and is usually as large or larger. The real moments on uranium, and their order, may be quite different, and in many such metals they vanish.", "Uranium has no stable isotope, so this crystal is radioactive.", "The dispersion term of r²SCAN+D4 can change abruptly with an atom's number of neighbours. As we scaled measured crystals' cells, this put steps of up to 19 meV per atom in the energies of some with Ru. We didn't check this crystal or its elements' references for such a step. One could make its cell and energy wrong."], "caution": "Some of these results are doubtful; see the notes after them.", "structure": {"cell": {"a": 4.153, "c": 9.521}, "sites": [["U", "2a", 0, 0, 0], ["Ru", "4d", 0, 0.5, 0.25], ["Si", "4e", 0, 0, 0.3707]], "relaxed_in": "r²SCAN+D4", "starting_structure": "a measured one from the Crystallography Open Database", "before_relaxation": {"space_group": "I4/mmm", "cell": {"a": 4.13, "c": 9.6}, "sites": [["U", "2a", 0, 0, 0], ["Ru", "4d", 0, 0.5, 0.25], ["Si", "4e", 0, 0, 0.371]]}}, "values": {"volume_Å3_per_atom": 16.42, "density_g_per_cm3": 10.04, "formation_energy_eV_per_atom": -0.833, "band_gap_eV": 0.0, "magnetic_order": "ferromagnetic", "net_spin_moment_μB_per_formula_unit": 2.31, "largest_atomic_spin_moment_μB": 2.24}, "measured": ["Measured at an unlisted temperature: a = 4.130 Å and c = 9.600 Å (Burlet et al., Journal of Magnetism and Magnetic Materials 108, 202, 1992; COD 1539916). The relaxed volume is 0.3% larger. In the measured cell, the relaxed fractional coordinates put every atom within 0.01 Å of its measured place."], "notes_on_the_results": {"notes": ["Relaxed URu₂Si₂: space group I4/mmm, 5 atoms in the primitive cell, 16.42 Å³ per atom, 10.04 g/cm³", "Neighbours: U has 8 Ru at 3.16 Å and 8 Si at 3.18 Å [2 more Si at 3.53 Å]. Ru has 4 Si at 2.37 Å, 4 Ru at 2.94 Å and 4 U at 3.16 Å. Si has 4 Ru at 2.37 Å, 1 Si at 2.46 Å and 4 U at 3.18 Å [1 more U at 3.53 Å].", "Formation energy: −0.833 eV per atom, from α-U (space group Cmcm), hcp Ru (space group P6_3/mmc) and Si (space group Fd-3m).", "Magnetism: undecided, since the lowest states are too close to rank with confidence. One has opposed spins and no net moment, and the results here are for another, which is ferromagnetic, with a net moment of 2.31 μB per formula unit (μ₀M = 0.328 T). The moments within atomic spheres, whose radii are about 0.4 of each atom's shortest bond and so grow with it, are U 2.24, Ru −0.12 μB.", "This is the lowest state found from seven collinear starts. On the structure relaxed from parallel spins, rougher runs with fewer k-points give the states these energies in meV per U, by the share of U–U pairs that are opposed: parallel, 0; half at 4.15 Å and 1/4 at 5.59 Å, +0.7; all at 4.15 Å and half at 5.59 Å, +1.7; 1/4 at 4.15 Å and 1/4 at 5.59 Å, +8.6. With each relaxed and with the full k-points, the best other state lies 0.3 meV per U higher. The list leaves out further states, from +13.5 up.", "Band gap (r²SCAN+D4): none, so it is a metal. The density of states at the Fermi level, averaged over about 0.1 eV, is 0.49 per eV per atom. Its spin polarisation is 4%, in favour of the majority spin. Spin–orbit coupling, which is left out, splits the 5f bands of uranium, and DFT can miss strong correlation in them, so the real states at the Fermi level may be quite different."]}, "run_times": {"this_calculation": ["r²SCAN+D4 single point, 10 runs: from 7 s (5 atoms, 400 k-points, light settings) to 37 s (5 atoms, 1,152 k-points, spin-polarised) on 4 vCPUs, summing to 2.8 min.", "r²SCAN+D4 single point, 5 runs (spin-polarised): from 8 s (10 atoms, 256 k-points, light settings) to 66 s (10 atoms, 576 k-points) on 16 vCPUs, summing to 2.9 min.", "r²SCAN+D4 relaxation (5 atoms, 512 k-points, spin-polarised, 6 steps): 91 s on 4 vCPUs (Intel Xeon).", "r²SCAN+D4 relaxation, 2 runs (spin-polarised): 57 s (10 atoms, 240 k-points, 4 steps) and 1.9 min (20 atoms, 120 k-points, 5 steps) on 16 vCPUs.", "r²SCAN+D4 single point with band energies (5 atoms, 1,152 k-points, bands at 284 k-points, spin-polarised): 18 s on 16 vCPUs (AMD EPYC).", "Together these used 1.9 vCPU-hours."]}}